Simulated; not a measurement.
{"formula": "Ba2YCoO5", "space_group": "P2_1/c", "property": "band gap", "method": {"name": "HSE06, without phonons or spin–orbit coupling", "program": "dft", "known_error": "In our tests on 44 magnetic insulators of 3d metals, HSE06 missed the measured gap, mostly an edge of absorption, by 0.7 eV on average, and was usually too wide."}, "notes": ["Excitations within a partly filled d shell can absorb light far below this gap.", "Coordinates of k are in the reciprocal axes of the conventional cell.", "The remaining notes are on the crystal's structure and ground state.", "r²SCAN+U can choose the wrong magnetic order, or give one to a crystal that really has none."], "values": {"band_gap_eV": 3.31, "gap_type": "indirect, but nearly direct", "valence_top_at": "zone-boundary point k = (0.5, 0.5, 0)", "conduction_bottom_at": "zone-boundary point k = (0, 0.5, 0)", "least_direct_gap_eV": 3.34, "least_direct_gap_at": "zone-boundary point k = (0.5, 0.5, 0)", "sizes_of_the_largest_moments_within_atomic_spheres_μB": {"Co": 2.85, "O": 0.22}}, "structure": {"cell": {"a": 7.913, "b": 6.103, "c": 14.521, "beta": 121.57}, "sites": [["Ba", "4e", 0.1118, 0.2423, 0.1174], ["Ba", "4e", 0.3696, 0.738, 0.3601], ["Y", "4e", 0.1336, 0.2462, 0.3714], ["Co", "4e", 0.3464, 0.7393, 0.0924], ["O", "4e", 0.0276, 0.5507, 0.7744], ["O", "4e", 0.1638, 0.7411, 0.6343], ["O", "4e", 0.2555, 0.5349, 0.4856], ["O", "4e", 0.2866, 0.0368, 0.5225], ["O", "4e", 0.384, 0.2364, 0.8306]], "relaxed_in": "r²SCAN+U (U = 2.3 eV on Co)", "starting_structure": "a calculated one from the Materials Project"}, "ground_state": {"method": "r²SCAN+U", "program": "dft", "energy_above_hull_meV_per_atom": 2, "band_gap_eV": 1.95, "magnetic_order": "antiferromagnetic"}, "run_times": {"this_property": ["HSE06 single point with band energies (36 atoms, 18 k-points, bands at 4 k-points, spin-polarised): 2.1 min on 32 vCPUs (AMD EPYC)."]}}